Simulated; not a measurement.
{"property": "hyperfine couplings of a paramagnetic defect, as ESR and ENDOR would see them", "host": "rutile TiO₂", "formula": "TiO2", "defect": "Hg on a site of Ti", "symbol": "Hg_Ti", "charge": -1, "spin_S": "1/2", "method": "Every coupling is calculated by DFT, and not measured, in the plane-wave PAW program VASP 6.6.1 (a patched build), with the tensors as in Szász, Hornos, Marsman and Gali (Phys. Rev. B 88, 075202). Each is under its method's name: the screened hybrid HSE06; DD-PBE0, an unscreened hybrid with a share of 1/ε∞ = 0.143 of exact exchange (with ε∞ from r²SCAN in our DFT code); the meta-GGA r²SCAN; or the GGA PBEsol. With less exact exchange a trapped carrier tends to spread further. The cell has 144 sites, on r²SCAN's lattice from our DFT code, with the Γ point alone, a cutoff of 400 eV and the PAW files Hg, O and Ti_sv. The starting structure and the spin came from an earlier search over sites, shapes and spins, in r²SCAN and HSE06 in our DFT code. HSE06 relaxed it at that spin, aiming at forces under 0.05 eV/Å. Each method was then made self-consistent at that one structure and spin, from HSE06's orbitals. The contact term includes VASP's perturbative term for the core's polarisation at O and Ti, which VASP finds with a GGA's potential in every method. It leaves out the frozen core's polarisation at Hg. The calculation is scalar-relativistic, with no spin–orbit coupling, and so has no g shift and no orbital term. It has no vibrations either. Nuclear spins, moments and abundances are from EasySpin's table, after Stone (IAEA INDC(NDS)-0658 and 0650).", "lab_check": "For nuclei other than transition-metal guests' own, the method passed its check against 73 measured couplings of 45 centres: HSE06's median error in a coupling's size was 7%, with 65 within 30%. DD-PBE0's was 7%, r²SCAN's 10% and PBEsol's 19%. HSE06's median error in 16 measured quadrupole couplings' sizes was 8%, and 58 of 71 centres had the point group of their source's model. Signs weren't checked, and many of the measured values were read from abstracts or from others' tables. Another 8 measured centres have no finished calculation.", "known_error": "In tests in HSE06 on a few centres, the largest coupling of the atom with the most spin changed by up to 7% in a cell twice as large (5 centres, in SiC, AlN, Si₃N₄ and HfO₂), by up to 3% with a higher cutoff and finer grids (9 centres), and by under 1% when relaxed further (10). In the first two of those tests, weaker couplings changed by up to 11% and 6%. All of those were at the Γ point. For five more centres in smaller cells of InGaZnO₄, In₂O₃ and ZnO, three of them at a mean-value point, the higher cutoff and finer grids changed none by over 4%. In narrower gaps the spin reaches further, and the errors are larger: for Se⁺ in Si, in PBEsol, 512 sites on a mesh changed the nearest Si's coupling by about 20%, and a weaker one by over a factor of two. Each PAW file was tested on a few small radicals or free ions, against all-electron X2C in PySCF in the same functional, with the coupling's operator by our own code. Each isotope below has VASP's error in a for the worst test with s-like spin, and for the worst with pure p or d spin, whose a comes from polarisation alone, where there was such a test. Those errors are percentages of the all-electron HSE06 value, and a positive one lies on the side away from zero. With p or d spin, much of r²SCAN's and PBEsol's difference from HSE06 in a is this error in the core's treatment, so b and the atoms' spins compare the functionals more fairly. The field gradients weren't tested in that way. Quadrupole couplings of B, Zn, Ga, Ge and In may be somewhat off. Searching 47 defects again, with three times the random moves, found a state that was over 0.1 eV lower at 5 of their 154 stable charges (3%), all in oxides.", "definitions": "Couplings are for H = S·A·I, with the state's whole spin S, and include the sign of the isotope's magnetic moment. The isotropic part a is the contact term. The axial part b is half of the dipolar principal value of largest size, so an axial tensor has a + 2b along its axis and a − b across it. At g = 2, 28.0 MHz splits a line by 1 mT. Vzz is the electric field gradient's principal value of largest size, and η is |Vxx − Vyy|/|Vzz|. In the methods other than HSE06, b and Vzz are from the principal values whose axes lie nearest to HSE06's. An atom's spin is the net spin, in electrons, of all the space that is nearer to it than to any other atom, so a vacancy's is shared among its neighbours. The parts by angular momentum are those within its PAW sphere, which misses much of a diffuse orbital and can take in some of a neighbour's. Places are in Å from the defect's middle. They and the axes are in the Cartesian frame of the primitive cell below. A small v is a vacancy.", "notes": ["In the search this charge was never the lowest, at any Fermi level in the gap, so it would be seen only out of equilibrium, as after light or irradiation.", "The a of Hg is rough here, as it leaves out the core's polarisation. VASP's term for that is 38% of it in HSE06, 47% of it in DD-PBE0, 48% of it in r²SCAN and 95% of it in PBEsol."], "structure_in_HSE06": {"in_words": "One Hg lies on a 6-fold site of Ti, with 6 O at 2.11 to 2.31 Å.", "atoms_as_element_x_y_z_spin": ["Hg 0.00 0.00 0.00 0.26", "O 1.50 -1.49 0.00 0.08", "O -1.49 1.49 0.00 0.08", "O -0.94 -0.94 -1.66 0.22", "O 0.94 0.94 1.66 0.22", "O -1.02 -1.02 1.80 0.02", "O 1.02 1.03 -1.80 0.02"]}, "spin_on_all_atoms_by_element": {"HSE06": {"Hg": 0.26, "O": 0.75, "Ti": -0.01}, "DD-PBE0": {"Hg": 0.24, "O": 0.75, "Ti": 0.01}, "r²SCAN": {"Hg": 0.23, "O": 0.77, "Ti": 0.0}, "PBEsol": {"Hg": 0.22, "O": 0.76, "Ti": 0.02}}, "isotopes": {"¹⁹⁹Hg": {"I": "1/2", "γ/2π_MHz/T": 7.712, "natural_abundance_percent": 16.87, "tests_on_radicals": {"with s-like spin": {"all_electron_a_in_HSE06_MHz": 6331, "VASP's_error_percent": {"HSE06": 7, "r²SCAN": 8, "PBEsol": 13}}, "VASP's_error_in_b_in_HSE06_percent": 9}}, "¹⁷O": {"I": "5/2", "γ/2π_MHz/T": -5.774, "Q_barn": -0.0256, "natural_abundance_percent": 0.038, "tests_on_radicals": {"with s-like spin": {"all_electron_a_in_HSE06_MHz": -275, "VASP's_error_percent": {"HSE06": 3, "r²SCAN": 15, "PBEsol": 6}}, "with pure p spin": {"all_electron_a_in_HSE06_MHz": -58.8, "VASP's_error_percent": {"HSE06": 5, "r²SCAN": 69, "PBEsol": 19}}, "VASP's_error_in_b_in_HSE06_percent": 2}}, "⁴⁷Ti": {"I": "5/2", "γ/2π_MHz/T": -2.404, "Q_barn": 0.302, "natural_abundance_percent": 7.44, "tests_on_radicals": {"with pure d spin": {"all_electron_a_in_HSE06_MHz": 54.8, "VASP's_error_percent": {"HSE06": 21, "r²SCAN": -7}}, "with s-like spin": {"all_electron_a_in_HSE06_MHz": -40.1, "VASP's_error_percent": {"HSE06": -18, "r²SCAN": 28, "PBEsol": -20}}, "VASP's_error_in_b_in_HSE06_percent": 6}}}, "about_the_shells": "No symmetry was imposed on the runs. The approximate point group has those of the crystal's operations that keep the nearby atoms within 0.07 Å (0.2 Å in a flexible network, if its bonds match), and the main spins and their couplings within 15%, in HSE06 or on a mesh if one was run. Spins and tensors are averaged over it, since the supercell and its k-point often have less symmetry than the defect. Where they split like nuclei by more than that, the group found is too low. A shell is the nuclei of one element that lie about as far from the defect's middle and whose principal values match within about 5% of the largest, by symmetry or by chance. Its values are their mean, and its place, neighbours and axis are those of one of them. Only the defect's own atoms, those with the most spin and the most strongly coupled are given, and none that lies nearly as close to the defect's image in the next cell. The values are for one frozen structure, whose spin can be gathered on fewer atoms than ESR finds. A real centre that hops or tunnels between like distortions shows their average, and one on another of the host's sites may differ.", "approximate_point_group": "Ci", "shells": [{"nucleus": "¹⁹⁹Hg", "count": 1, "role": "the defect's own and the one with the most spin in HSE06", "place_Å": "0.00 0.00 0.00", "neighbours": "6 O at 2.11 to 2.31 Å", "spin_on_each_atom": {"HSE06": 0.256, "DD-PBE0": 0.243, "r²SCAN": 0.234, "PBEsol": 0.216}, "spin_in_its_sphere_in_HSE06": {"s": -0.022, "p": -0.018, "d": 0.28}, "isotropic_a_MHz": {"HSE06": -1482, "DD-PBE0": -1086, "r²SCAN": -1023, "PBEsol": -454}, "axial_b_MHz": {"HSE06": -135, "DD-PBE0": -125, "r²SCAN": -117, "PBEsol": -102}, "principal_values_in_HSE06_MHz": [-1753, -1476, -1217]}, {"nucleus": "¹⁷O", "count": 2, "place_Å": "-0.94 -0.94 -1.66", "from_the_nearest_atom_with_the_most_spin_Å": 2.13, "neighbours": "2 Ti at 1.93 to 1.94 Å and 1 Hg at 2.13 Å", "spin_on_each_atom": {"HSE06": 0.223, "DD-PBE0": 0.212, "r²SCAN": 0.209, "PBEsol": 0.189}, "spin_in_its_sphere_in_HSE06": {"s": 0.007, "p": 0.196}, "isotropic_a_MHz": {"HSE06": -43.6, "DD-PBE0": -36.3, "r²SCAN": -50.1, "PBEsol": -27.7}, "core's_part_of_a_in_HSE06_MHz": 32.1, "axial_b_MHz": {"HSE06": -36.6, "DD-PBE0": -34.6, "r²SCAN": -33.8, "PBEsol": -29.5}, "principal_values_in_HSE06_MHz": [-117, -7.7, -6.16], "axis_of_b_in_HSE06": "0.38 0.38 0.85", "quadrupole_coupling_eQVzz/h_MHz": {"HSE06": -6.65, "DD-PBE0": -6.5, "r²SCAN": -6.33, "PBEsol": -6.17}, "η_in_HSE06": 0.58}, {"nucleus": "¹⁷O", "count": 2, "place_Å": "-1.49 1.49 0.00", "from_the_nearest_atom_with_the_most_spin_Å": 2.11, "neighbours": "2 Ti at 1.89 to 1.90 Å and 1 Hg at 2.11 Å", "spin_on_each_atom": {"HSE06": 0.085, "DD-PBE0": 0.077, "r²SCAN": 0.074, "PBEsol": 0.061}, "spin_in_its_sphere_in_HSE06": {"s": 0.006, "p": 0.074}, "isotropic_a_MHz": {"HSE06": -43.3, "DD-PBE0": -36.0, "r²SCAN": -37.2, "PBEsol": -26.0}, "core's_part_of_a_in_HSE06_MHz": 11.7, "axial_b_MHz": {"HSE06": -13.8, "DD-PBE0": -12.4, "r²SCAN": -11.8, "PBEsol": -9.32}, "principal_values_in_HSE06_MHz": [-70.9, -29.8, -29.1], "axis_of_b_in_HSE06": "0.71 -0.70 0.00", "quadrupole_coupling_eQVzz/h_MHz": {"HSE06": -4.65, "DD-PBE0": -4.54, "r²SCAN": -4.42, "PBEsol": -4.28}, "η_in_HSE06": 0.42}, {"nucleus": "¹⁷O", "count": 2, "place_Å": "1.02 1.03 -1.80", "from_the_nearest_atom_with_the_most_spin_Å": 2.31, "neighbours": "2 Ti at 1.83 to 1.86 Å and 1 Hg at 2.31 Å", "spin_on_each_atom": {"HSE06": 0.023, "DD-PBE0": 0.029, "r²SCAN": 0.032, "PBEsol": 0.039}, "spin_in_its_sphere_in_HSE06": {"p": 0.022}, "isotropic_a_MHz": {"HSE06": 0.06, "DD-PBE0": -0.7, "r²SCAN": -2.88, "PBEsol": -1.9}, "core's_part_of_a_in_HSE06_MHz": 3.78, "axial_b_MHz": {"HSE06": -4.43, "DD-PBE0": -5.23, "r²SCAN": -5.65, "PBEsol": -6.52}, "principal_values_in_HSE06_MHz": [-8.8, 4.57, 4.4], "axis_of_b_in_HSE06": "-0.40 -0.40 0.82", "quadrupole_coupling_eQVzz/h_MHz": {"HSE06": -1.86, "DD-PBE0": -2.0, "r²SCAN": -1.98, "PBEsol": -2.32}, "η_in_HSE06": 0.85}, {"nucleus": "¹⁷O", "count": 4, "place_Å": "-1.41 -3.21 -2.97", "from_the_nearest_atom_with_the_most_spin_Å": 4.59, "neighbours": "3 Ti at 1.93 to 1.99 Å", "spin_on_each_atom": {"HSE06": 0.012, "DD-PBE0": 0.014, "r²SCAN": 0.016, "PBEsol": 0.018}, "spin_in_its_sphere_in_HSE06": {"p": 0.011}, "isotropic_a_MHz": {"HSE06": -1.95, "DD-PBE0": -1.76, "r²SCAN": -2.82, "PBEsol": -1.49}, "core's_part_of_a_in_HSE06_MHz": 1.74, "axial_b_MHz": {"HSE06": -2.09, "DD-PBE0": -2.38, "r²SCAN": -2.65, "PBEsol": -2.9}, "principal_values_in_HSE06_MHz": [-6.13, 0.19, 0.08], "axis_of_b_in_HSE06": "0.50 0.85 0.18", "quadrupole_coupling_eQVzz/h_MHz": {"HSE06": 1.77, "DD-PBE0": 1.49, "r²SCAN": 1.37, "PBEsol": 1.01}, "η_in_HSE06": 0.72}, {"nucleus": "¹⁷O", "count": 2, "place_Å": "3.21 -3.22 0.00", "from_the_nearest_atom_with_the_most_spin_Å": 4.55, "neighbours": "3 Ti at 1.95 to 1.96 Å", "spin_on_each_atom": {"HSE06": 0.005, "DD-PBE0": 0.005, "r²SCAN": 0.005, "PBEsol": 0.006}, "spin_in_its_sphere_in_HSE06": {"p": 0.003}, "isotropic_a_MHz": {"HSE06": -2.65, "DD-PBE0": -2.53, "r²SCAN": -2.78, "PBEsol": -2.25}, "core's_part_of_a_in_HSE06_MHz": 0.5, "axial_b_MHz": {"HSE06": -0.88, "DD-PBE0": -0.89, "r²SCAN": -0.91, "PBEsol": -0.85}, "principal_values_in_HSE06_MHz": [-4.4, -1.81, -1.73], "axis_of_b_in_HSE06": "-0.69 0.72 0.00", "quadrupole_coupling_eQVzz/h_MHz": {"HSE06": 1.56, "DD-PBE0": 1.31, "r²SCAN": 1.21, "PBEsol": 0.89}, "η_in_HSE06": 0.55}, {"nucleus": "⁴⁷Ti", "count": 2, "place_Å": "0.05 0.05 -3.00", "from_the_nearest_atom_with_the_most_spin_Å": 3.0, "neighbours": "6 O at 1.83 to 2.00 Å", "spin_on_each_atom": {"HSE06": -0.01, "DD-PBE0": -0.009, "r²SCAN": -0.009, "PBEsol": -0.007}, "spin_in_its_sphere_in_HSE06": {"s": -0.001, "d": -0.011}, "isotropic_a_MHz": {"HSE06": 1.0, "DD-PBE0": 0.9, "r²SCAN": 1.67, "PBEsol": 0.94}, "core's_part_of_a_in_HSE06_MHz": -0.57, "axial_b_MHz": {"HSE06": -0.11, "DD-PBE0": -0.12, "r²SCAN": -0.13, "PBEsol": -0.14}, "principal_values_in_HSE06_MHz": [1.12, 1.08, 0.78], "axis_of_b_in_HSE06": "0.70 0.71 0.05", "quadrupole_coupling_eQVzz/h_MHz": {"HSE06": 29.6, "DD-PBE0": 29.2, "r²SCAN": 29.1, "PBEsol": 28.7}, "η_in_HSE06": 0.72}, {"nucleus": "⁴⁷Ti", "count": 2, "place_Å": "-2.30 -2.30 -1.44", "from_the_nearest_atom_with_the_most_spin_Å": 3.56, "neighbours": "6 O at 1.91 to 1.99 Å", "spin_on_each_atom": {"HSE06": 0.001, "DD-PBE0": 0.002, "r²SCAN": 0.002, "PBEsol": 0.005}, "isotropic_a_MHz": {"HSE06": -0.1, "DD-PBE0": -0.12, "r²SCAN": 0.18, "PBEsol": 0.06}, "core's_part_of_a_in_HSE06_MHz": 0.01, "axial_b_MHz": {"HSE06": -0.33, "DD-PBE0": -0.33, "r²SCAN": -0.32, "PBEsol": -0.32}, "principal_values_in_HSE06_MHz": [-0.75, 0.37, 0.08], "axis_of_b_in_HSE06": "0.66 0.66 -0.37", "quadrupole_coupling_eQVzz/h_MHz": {"HSE06": -14.5, "DD-PBE0": -13.8, "r²SCAN": -13.6, "PBEsol": -12.2}, "η_in_HSE06": 0.72}], "agreement_between_methods": {"about": "Each is against HSE06. The overlap is 1 − Σ|s − s′|/Σ(|s| + |s′|) over all atoms, and is 1 where their spins are the same. The counts and the mean are over the shells above that have a principal value of 5 MHz or more in HSE06, and the mean is of the changes' sizes, in the principal value whose axis lies nearest to that of HSE06's largest.", "DD-PBE0": {"overlap_of_the_atoms'_spins": 0.95, "shells_with_the_same_sign_of_a": "4 of 5", "same_strongest_shell": true, "mean_change_in_the_largest_principal_value_percent": 16}, "r²SCAN": {"overlap_of_the_atoms'_spins": 0.93, "shells_with_the_same_sign_of_a": "4 of 5", "same_strongest_shell": true, "mean_change_in_the_largest_principal_value_percent": 27}, "PBEsol": {"overlap_of_the_atoms'_spins": 0.85, "shells_with_the_same_sign_of_a": "4 of 5", "same_strongest_shell": true, "mean_change_in_the_largest_principal_value_percent": 43}}, "host_crystal": {"space_group": "P4_2/mnm", "primitive_cell_Å": ["0.0000 0.0000 2.9532", "4.5962 0.0000 0.0000", "0.0000 4.5962 0.0000"], "supercell_matrix": [[3, 0, 2], [-3, 2, 0], [-3, 0, 2]], "nearest_image_Å": 12.8}, "run_times": ["a rough start in PBEsol or PBEsol+U, an HSE06 relaxation, and the couplings in HSE06 and then in the three other methods, in VASP (144 atoms): 8,710 s on 16 vCPUs (AMD EPYC)."]}